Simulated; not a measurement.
{"material": "amorphous HfTiO₄ on Si", "family": "amorphous insulators on silicon, germanium and other cubic channels", "design": {"channel": "Si", "host": "Ti", "guest": "Hf", "share": 0.5, "nitrogen": 0}, "what": "one periodic stack of amorphous HfTiO₄ and Si(001), with two interfaces", "formula": "Hf19Ti19O92Si88", "method": "A stack is periodic, with two abrupt interfaces on Si(001), and has no native oxide, interlayer, hydrogen or fixed charge. The insulator has just enough extra anions to take the electrons of the faces' cut bonds. The insulator was melted and quenched between the faces by the learned potential PET-MAD, with every mass set to 25 u, under restraints that keep the channel whole, its back bonds free of anions, the anions apart and the film unpolarised. Then r²SCAN relaxed it for up to about eight steps at one k-point, with the channel's inner planes held, and lined up the two sides by the potentials at their atoms. The insulator's edges are medians over 6 cells of the glass alone, which PET-MAD quenched and r²SCAN relaxed. They are from PBE0 with 1/ε∞ of exact exchange, in one snapshot of PET-MAD's zero-point and 300 K vibrations. The channel's edges are HSE06's at r²SCAN's lattice, with the valence edge raised as spin–orbit coupling raises r²SCAN's. The code is our DFT code, but for the channel's lattice and spin–orbit shift and the glass's ε∞, which are VASP's.", "check_against_measurements": {"summary": "This method failed its check, against internal photoemission from one group on 12 channels and photoemission from seven groups on silicon. Between channels, a change in the insulator's conduction edge over the channel's valence edge was 0.68 eV off (root mean square), where 0.5 was allowed and predicting no change gives 0.70. A change of insulator was 0.69 eV off for electrons, against 0.64, and 0.87 for holes, against 0.92. Without silica, both were about twice as far off as predicting no change. Against internal photoemission, the conduction edges of insulators other than silica lay 0.5 eV too low on silicon, on average, and 0.5 eV too high on germanium. Barriers for holes were 0.7 eV too high on average, and Al₂O₃'s and HfO₂'s on silicon 0.9 to 2.3 eV too high. Nine of the alloy channels weren't compared, SiGe among them. The channel's gap, which the barrier for electrons subtracts, is unchecked, as are the density, the permittivity and the bonds.", "properties": {}}, "caveats": ["The potential feels no long-range field, and it sets where the ions near the interface end up, and so the interface's dipole. Melting eight pairs again in r²SCAN moved their mean barriers by up to 0.7 eV, and the standard errors leave that out.", "A stack has a gap if r²SCAN gives it over 0.3 eV at its one k-point. The others are averaged in, and the mean is unsound if they are the majority.", "By our own rule, a cell is partly crystallised if its cations' strongest Bragg peak is over half a perfect crystal's. Glassy ones have 0.15 to 0.4 of it, and some lie between.", "The hybrid's gaps of these glasses can miss those of real films by about 2 eV either way. Silica's is 9.9 eV against a measured 8.9 (Afanas'ev and Stesmans, 2000)."], "against_photoemission": "This very pair wasn't compared. In the check's Al₂Hf₂O₇ on Si, the insulator's conduction edge over the channel's valence edge is 0.76 eV below one group's measured value, and the barrier for holes is 1.77 eV above one group's measured value. In the check's HfO₂ on Si, the insulator's conduction edge over the channel's valence edge is 0.65 eV below the median of 3 series of measurements (whose values span 0.1 eV), and the barrier for holes is 1.12 eV above the median of 6 series of measurements (whose values span 0.6 eV). In the check's Hf₀.₇Si₀.₃O₂ on Si, the insulator's conduction edge over the channel's valence edge is 0.37 eV below the median of 2 series of measurements (whose values span 0.5 eV), and the barrier for holes is 1.20 eV above the median of 2 series of measurements (whose values span 0.6 eV). In the check's Hf₀.₉Si₀.₁O₂ on Si, the insulator's conduction edge over the channel's valence edge is 0.25 eV below one group's measured value, and the barrier for holes is 0.63 eV above one group's measured value. In the check's TiO₂ on Si, the barrier for holes is 1.13 eV above one group's measured value. This design may miss by another amount.", "this_stack": {"electron_barrier_ev": 0.683, "hole_barrier_ev": 3.332, "r2scan_gap_at_one_k_point_ev": 0.892}, "mean_of_all_stacks": {"electron_barrier_ev": null, "hole_barrier_ev": null, "percent_with_a_gap": 40.0}, "partly_crystallised": false, "strongest_bragg_peak_of_the_cations": 0.199, "mean_atom_of_the_channel_faces": {"bonds_to_insulator_anions": 2.0, "bonds_to_insulator_cations": 0.0, "bonds_along_the_face": 0.0, "share_with_under_four_bonds": 0.0}, "largest_force_left_ev_angstrom": 0.135, "quench_ps": 13.8, "structure_from_learned_potential": {"lattice_angstrom": [[10.88, 0.0, 0.0], [0.0, 10.88, 0.0], [0.0, 0.0, 30.67]], "sites_fractional": [["Si", 0.9753, 0.9772, 0.4401], ["Si", 0.2591, 0.2651, 0.4384], ["Si", 0.0091, 0.5229, 0.4468], ["Si", 0.2181, 0.7292, 0.4448], ["Si", 0.5097, 0.0198, 0.4453], ["Si", 0.7171, 0.2253, 0.4408], ["Si", 0.4663, 0.4735, 0.4458], ["Si", 0.7681, 0.7708, 0.4432], ["Si", 0.1134, 0.3786, 0.4], ["Si", 0.3702, 0.1205, 0.3982], ["Si", 0.1201, 0.8708, 0.3982], ["Si", 0.3683, 0.625, 0.4023], ["Si", 0.6165, 0.3764, 0.4002], ["Si", 0.8681, 0.1239, 0.3987], ["Si", 0.6175, 0.8741, 0.4016], ["Si", 0.8703, 0.6243, 0.3999], ["Si", 0.9957, 0.2492, 0.3554], ["Si", 0.2469, 0.9957, 0.3547], ["Si", 0.9961, 0.7462, 0.3541], ["Si", 0.2466, 0.4994, 0.3557], ["Si", 0.4968, 0.2484, 0.3546], ["Si", 0.7447, 0.9959, 0.355], ["Si", 0.4961, 0.7474, 0.3568], ["Si", 0.7467, 0.4979, 0.356], ["Si", 0.125, 0.125, 0.3104], ["Si", 0.375, 0.375, 0.3104], ["Si", 0.125, 0.625, 0.3104], ["Si", 0.375, 0.875, 0.3104], ["Si", 0.625, 0.125, 0.3104], ["Si", 0.875, 0.375, 0.3104], ["Si", 0.625, 0.625, 0.3104], ["Si", 0.875, 0.875, 0.3104], ["Si", 0.0, 0.0, 0.2661], ["Si", 0.25, 0.25, 0.2661], ["Si", 0.0, 0.5, 0.2661], ["Si", 0.25, 0.75, 0.2661], ["Si", 0.5, 0.0, 0.2661], ["Si", 0.75, 0.25, 0.2661], ["Si", 0.5, 0.5, 0.2661], ["Si", 0.75, 0.75, 0.2661], ["Si", 0.125, 0.375, 0.2217], ["Si", 0.375, 0.125, 0.2217], ["Si", 0.125, 0.875, 0.2217], ["Si", 0.375, 0.625, 0.2217], ["Si", 0.625, 0.375, 0.2217], ["Si", 0.875, 0.125, 0.2217], ["Si", 0.625, 0.875, 0.2217], ["Si", 0.875, 0.625, 0.2217], ["Si", 0.0, 0.25, 0.1774], ["Si", 0.25, 0.0, 0.1774], ["Si", 0.0, 0.75, 0.1774], ["Si", 0.25, 0.5, 0.1774], ["Si", 0.5, 0.25, 0.1774], ["Si", 0.75, 0.0, 0.1774], ["Si", 0.5, 0.75, 0.1774], ["Si", 0.75, 0.5, 0.1774], ["Si", 0.125, 0.125, 0.133], ["Si", 0.375, 0.375, 0.133], ["Si", 0.125, 0.625, 0.133], ["Si", 0.375, 0.875, 0.133], ["Si", 0.625, 0.125, 0.133], ["Si", 0.875, 0.375, 0.133], ["Si", 0.625, 0.625, 0.133], ["Si", 0.875, 0.875, 0.133], ["Si", 0.999, 0.0019, 0.0886], ["Si", 0.2465, 0.2535, 0.0884], ["Si", 0.0009, 0.5024, 0.0868], ["Si", 0.2472, 0.7537, 0.0868], ["Si", 0.4984, 0.0024, 0.0872], ["Si", 0.7511, 0.2484, 0.0874], ["Si", 0.4985, 0.5023, 0.0902], ["Si", 0.7516, 0.7504, 0.0872], ["Si", 0.1309, 0.3837, 0.0418], ["Si", 0.3686, 0.1277, 0.0439], ["Si", 0.122, 0.8827, 0.042], ["Si", 0.3785, 0.6279, 0.0449], ["Si", 0.621, 0.3764, 0.0465], ["Si", 0.8807, 0.1276, 0.0421], ["Si", 0.6273, 0.8807, 0.0429], ["Si", 0.8784, 0.6256, 0.0407], ["Si", 0.0194, 0.2456, 0.9981], ["Si", 0.222, 0.0331, 0.9969], ["Si", 0.9844, 0.7738, 0.9961], ["Si", 0.2843, 0.4863, 0.9973], ["Si", 0.4782, 0.2713, 0.0024], ["Si", 0.7765, 0.9794, 0.9986], ["Si", 0.5215, 0.7333, 0.001], ["Si", 0.7218, 0.5188, 0.0015], ["O", 0.2451, 0.5637, 0.9543], ["O", 0.054, 0.3653, 0.7151], ["O", 0.816, 0.552, 0.6367], ["O", 0.4517, 0.9718, 0.4912], ["O", 0.9412, 0.6102, 0.715], ["O", 0.1753, 0.0818, 0.5663], ["Hf", 0.0514, 0.9187, 0.8071], ["O", 0.3108, 0.6092, 0.5685], ["O", 0.3987, 0.4687, 0.7316], ["O", 0.6256, 0.6293, 0.9917], ["Hf", 0.0918, 0.4562, 0.6574], ["O", 0.2203, 0.003, 0.777], ["O", 0.7347, 0.9262, 0.7393], ["O", 0.7291, 0.7217, 0.4914], ["O", 0.5452, 0.234, 0.881], ["O", 0.81, 0.5759, 0.7888], ["O", 0.2682, 0.7917, 0.4896], ["O", 0.971, 0.0439, 0.757], ["O", 0.0323, 0.0233, 0.4858], ["Hf", 0.2443, 0.72, 0.6172], ["O", 0.4827, 0.409, 0.591], ["O", 0.7025, 0.7697, 0.7977], ["O", 0.2076, 0.2157, 0.4846], ["O", 0.6204, 0.6007, 0.5763], ["Ti", 0.1572, 0.0169, 0.9008], ["O", 0.2294, 0.1232, 0.8598], ["O", 0.151, 0.8778, 0.8691], ["Hf", 0.8646, 0.4071, 0.91], ["O", 0.9539, 0.3116, 0.9575], ["Ti", 0.6756, 0.7451, 0.5468], ["O", 0.6069, 0.9904, 0.6531], ["Hf", 0.8036, 0.6967, 0.8534], ["O", 0.6341, 0.1636, 0.7253], ["O", 0.1316, 0.1503, 0.9844], ["Ti", 0.0928, 0.4353, 0.837], ["O", 0.256, 0.9773, 0.9487], ["O", 0.5625, 0.497, 0.673], ["O", 0.6252, 0.6283, 0.8604], ["O", 0.7867, 0.4021, 0.7243], ["O", 0.4779, 0.7735, 0.9528], ["Hf", 0.4862, 0.0748, 0.6879], ["O", 0.4767, 0.8285, 0.8226], ["O", 0.8711, 0.868, 0.9833], ["O", 0.4358, 0.1944, 0.8004], ["O", 0.6072, 0.6469, 0.736], ["O", 0.3774, 0.1447, 0.6229], ["Ti", 0.3931, 0.3061, 0.6323], ["O", 0.874, 0.1676, 0.695], ["Hf", 0.6162, 0.2229, 0.8236], ["Hf", 0.2252, 0.4185, 0.7504], ["Hf", 0.0594, 0.1686, 0.7195], ["O", 0.683, 0.2996, 0.6526], ["O", 0.454, 0.2651, 0.6869], ["Hf", 0.8443, 0.2309, 0.6319], ["O", 0.7747, 0.3326, 0.8589], ["O", 0.3507, 0.7259, 0.8793], ["Ti", 0.2798, 0.1697, 0.8057], ["O", 0.1603, 0.8108, 0.7102], ["Hf", 0.2182, 0.0135, 0.6246], ["O", 0.7394, 0.0301, 0.95], ["Ti", 0.4598, 0.5572, 0.5522], ["Ti", 0.9074, 0.4636, 0.7544], ["Ti", 0.9033, 0.6847, 0.6343], ["Hf", 0.6037, 0.3537, 0.7166], ["O", 0.725, 0.8214, 0.8951], ["O", 0.3826, 0.3771, 0.9833], ["O", 0.9679, 0.34, 0.7947], ["Hf", 0.5325, 0.8002, 0.8923], ["O", 0.3294, 0.8671, 0.5828], ["Ti", 0.1003, 0.1396, 0.5205], ["O", 0.3649, 0.3651, 0.4491], ["Hf", 0.7457, 0.9202, 0.6217], ["Ti", 0.4486, 0.6169, 0.7078], ["Ti", 0.5875, 0.907, 0.7822], ["O", 0.4899, 0.503, 0.4972], ["Ti", 0.8664, 0.3557, 0.5252], ["O", 0.0122, 0.3249, 0.8733], ["O", 0.9183, 0.8425, 0.8486], ["O", 0.6155, 0.1229, 0.4558], ["O", 0.249, 0.3826, 0.6399], ["O", 0.0709, 0.62, 0.6254], ["O", 0.84, 0.0643, 0.6073], ["O", 0.6195, 0.0367, 0.8101], ["O", 0.3246, 0.9718, 0.6812], ["O", 0.9453, 0.4761, 0.492], ["O", 0.4156, 0.578, 0.8085], ["O", 0.1842, 0.7639, 0.7931], ["Hf", 0.5993, 0.5712, 0.7989], ["O", 0.7528, 0.1123, 0.874], ["O", 0.4699, 0.9645, 0.7418], ["O", 0.8716, 0.8756, 0.4527], ["O", 0.7762, 0.3583, 0.5767], ["O", 0.3781, 0.6799, 0.6588], ["O", 0.645, 0.894, 0.5671], ["O", 0.7473, 0.4629, 0.9538], ["O", 0.8223, 0.7986, 0.6712], ["O", 0.9795, 0.2454, 0.5374], ["O", 0.1118, 0.1101, 0.6641], ["O", 0.4984, 0.7298, 0.5286], ["Ti", 0.2939, 0.8906, 0.7353], ["O", 0.9007, 0.5644, 0.8809], ["Hf", 0.7998, 0.7395, 0.7397], ["O", 0.3778, 0.7412, 0.7463], ["Ti", 0.097, 0.6858, 0.7426], ["O", 0.5205, 0.9793, 0.8995], ["O", 0.0901, 0.5305, 0.7816], ["O", 0.9858, 0.3388, 0.6281], ["O", 0.5465, 0.1894, 0.9661], ["O", 0.9763, 0.0703, 0.8424], ["Ti", 0.3853, 0.8513, 0.5263], ["Hf", 0.1897, 0.6864, 0.9115], ["Hf", 0.8542, 0.9725, 0.8944], ["O", 0.1481, 0.5685, 0.8669], ["O", 0.0495, 0.7365, 0.9503], ["O", 0.2227, 0.2299, 0.7463], ["O", 0.6027, 0.3884, 0.7847], ["O", 0.1159, 0.6246, 0.4584], ["O", 0.7697, 0.2863, 0.4852], ["O", 0.8251, 0.7578, 0.5873], ["Hf", 0.6606, 0.4607, 0.6187], ["O", 0.962, 0.7931, 0.7657], ["O", 0.1257, 0.858, 0.6236], ["Ti", 0.8996, 0.2248, 0.8361], ["O", 0.0053, 0.0211, 0.9249], ["Ti", 0.3434, 0.7213, 0.8171], ["Ti", 0.7907, 0.0887, 0.7416], ["Ti", 0.6027, 0.1138, 0.9163], ["O", 0.7888, 0.1889, 0.7898], ["O", 0.2275, 0.3544, 0.8153], ["O", 0.1828, 0.5637, 0.7071]]}, "structure_after_r2scan": {"lattice_angstrom": [[10.88, 0.0, 0.0], [0.0, 10.88, 0.0], [0.0, 0.0, 30.67]], "sites_fractional": [["Si", 0.9794, 0.9752, 0.44], ["Si", 0.2635, 0.2664, 0.4392], ["Si", 0.0177, 0.5206, 0.4462], ["Si", 0.2241, 0.7251, 0.4449], ["Si", 0.5169, 0.0186, 0.4449], ["Si", 0.7228, 0.2213, 0.4407], ["Si", 0.4721, 0.469, 0.4451], ["Si", 0.7749, 0.7698, 0.4423], ["Si", 0.1189, 0.3772, 0.3997], ["Si", 0.3732, 0.1199, 0.3995], ["Si", 0.1252, 0.8692, 0.3991], ["Si", 0.3734, 0.6222, 0.4025], ["Si", 0.6212, 0.373, 0.4004], ["Si", 0.873, 0.1221, 0.3987], ["Si", 0.6217, 0.8721, 0.4016], ["Si", 0.8757, 0.6219, 0.4003], ["Si", 0.9976, 0.2498, 0.3551], ["Si", 0.2488, 0.9967, 0.355], ["Si", 0.9986, 0.7469, 0.3543], ["Si", 0.2489, 0.4999, 0.3553], ["Si", 0.4976, 0.2479, 0.3547], ["Si", 0.7467, 0.9963, 0.3548], ["Si", 0.4975, 0.7476, 0.3565], ["Si", 0.7484, 0.4981, 0.3559], ["Si", 0.125, 0.125, 0.3104], ["Si", 0.375, 0.375, 0.3104], ["Si", 0.125, 0.625, 0.3104], ["Si", 0.375, 0.875, 0.3104], ["Si", 0.625, 0.125, 0.3104], ["Si", 0.875, 0.375, 0.3104], ["Si", 0.625, 0.625, 0.3104], ["Si", 0.875, 0.875, 0.3104], ["Si", 0.0, 0.0, 0.2661], ["Si", 0.25, 0.25, 0.2661], ["Si", 0.0, 0.5, 0.2661], ["Si", 0.25, 0.75, 0.2661], ["Si", 0.5, 0.0, 0.2661], ["Si", 0.75, 0.25, 0.2661], ["Si", 0.5, 0.5, 0.2661], ["Si", 0.75, 0.75, 0.2661], ["Si", 0.125, 0.375, 0.2217], ["Si", 0.375, 0.125, 0.2217], ["Si", 0.125, 0.875, 0.2217], ["Si", 0.375, 0.625, 0.2217], ["Si", 0.625, 0.375, 0.2217], ["Si", 0.875, 0.125, 0.2217], ["Si", 0.625, 0.875, 0.2217], ["Si", 0.875, 0.625, 0.2217], ["Si", 0.0, 0.25, 0.1774], ["Si", 0.25, 0.0, 0.1774], ["Si", 0.0, 0.75, 0.1774], ["Si", 0.25, 0.5, 0.1774], ["Si", 0.5, 0.25, 0.1774], ["Si", 0.75, 0.0, 0.1774], ["Si", 0.5, 0.75, 0.1774], ["Si", 0.75, 0.5, 0.1774], ["Si", 0.125, 0.125, 0.133], ["Si", 0.375, 0.375, 0.133], ["Si", 0.125, 0.625, 0.133], ["Si", 0.375, 0.875, 0.133], ["Si", 0.625, 0.125, 0.133], ["Si", 0.875, 0.375, 0.133], ["Si", 0.625, 0.625, 0.133], ["Si", 0.875, 0.875, 0.133], ["Si", 0.0001, 0.0002, 0.0887], ["Si", 0.2449, 0.2547, 0.0896], ["Si", 0.0006, 0.5041, 0.0867], ["Si", 0.2492, 0.7518, 0.0874], ["Si", 0.5011, 0.0002, 0.0878], ["Si", 0.7508, 0.2481, 0.0881], ["Si", 0.5018, 0.4992, 0.0901], ["Si", 0.7536, 0.7492, 0.0867], ["Si", 0.1294, 0.3843, 0.0424], ["Si", 0.3687, 0.1268, 0.0472], ["Si", 0.1253, 0.8802, 0.0424], ["Si", 0.3811, 0.6266, 0.0458], ["Si", 0.6241, 0.3731, 0.0451], ["Si", 0.8816, 0.1292, 0.0433], ["Si", 0.6283, 0.8777, 0.042], ["Si", 0.8806, 0.6267, 0.0388], ["Si", 0.0211, 0.2433, 0.9993], ["Si", 0.2266, 0.0327, 0.0004], ["Si", 0.9911, 0.7766, 0.9946], ["Si", 0.2836, 0.4868, 0.9996], ["Si", 0.4715, 0.2695, 0.0049], ["Si", 0.7787, 0.9831, 0.0004], ["Si", 0.5259, 0.7255, 0.0012], ["Si", 0.7281, 0.5128, 0.0002], ["O", 0.2458, 0.5656, 0.9565], ["O", 0.0779, 0.3613, 0.7152], ["O", 0.8367, 0.5487, 0.6379], ["O", 0.4625, 0.9672, 0.4915], ["O", 0.9639, 0.6095, 0.7164], ["O", 0.1942, 0.068, 0.5636], ["Hf", 0.0852, 0.904, 0.81], ["O", 0.332, 0.6018, 0.5684], ["O", 0.4167, 0.4648, 0.7309], ["O", 0.6308, 0.6232, 0.9911], ["Hf", 0.1154, 0.4529, 0.6573], ["O", 0.2569, 0.9862, 0.7801], ["O", 0.758, 0.9231, 0.7409], ["O", 0.741, 0.7158, 0.4908], ["O", 0.5818, 0.2091, 0.8801], ["O", 0.8302, 0.5733, 0.7892], ["O", 0.2791, 0.7839, 0.4903], ["O", 0.9932, 0.0351, 0.7487], ["O", 0.0372, 0.0193, 0.4864], ["Hf", 0.2662, 0.7143, 0.6169], ["O", 0.5057, 0.4052, 0.591], ["O", 0.7289, 0.7692, 0.7991], ["O", 0.2067, 0.2173, 0.4851], ["O", 0.639, 0.5987, 0.5766], ["Ti", 0.1963, 0.0121, 0.9007], ["O", 0.2811, 0.117, 0.8635], ["O", 0.183, 0.868, 0.8705], ["Hf", 0.87, 0.3947, 0.9077], ["O", 0.9569, 0.3021, 0.9572], ["Ti", 0.6911, 0.7421, 0.5461], ["O", 0.637, 0.9881, 0.655], ["Hf", 0.8253, 0.6963, 0.854], ["O", 0.6564, 0.1623, 0.7276], ["O", 0.1324, 0.1453, 0.9881], ["Ti", 0.1076, 0.424, 0.8373], ["O", 0.2755, 0.981, 0.953], ["O", 0.5872, 0.4962, 0.6737], ["O", 0.6468, 0.6227, 0.86], ["O", 0.8104, 0.3975, 0.7248], ["O", 0.4816, 0.7617, 0.9526], ["Hf", 0.5156, 0.0719, 0.6891], ["O", 0.5021, 0.817, 0.8235], ["O", 0.883, 0.8822, 0.9793], ["O", 0.4573, 0.193, 0.8], ["O", 0.6295, 0.6463, 0.737], ["O", 0.4019, 0.1405, 0.6196], ["Ti", 0.4159, 0.3002, 0.6306], ["O", 0.8965, 0.1691, 0.691], ["Hf", 0.6466, 0.2191, 0.8209], ["Hf", 0.2451, 0.4079, 0.7511], ["Hf", 0.0814, 0.1651, 0.7139], ["O", 0.7086, 0.2974, 0.6517], ["O", 0.4798, 0.2611, 0.6847], ["Hf", 0.8668, 0.2285, 0.6271], ["O", 0.786, 0.3181, 0.857], ["O", 0.3682, 0.7077, 0.8784], ["Ti", 0.3032, 0.1589, 0.8066], ["O", 0.1826, 0.8105, 0.7149], ["Hf", 0.2488, 0.0085, 0.6217], ["O", 0.7406, 0.0371, 0.951], ["Ti", 0.4803, 0.5532, 0.5508], ["Ti", 0.9297, 0.4603, 0.7561], ["Ti", 0.9241, 0.681, 0.6336], ["Hf", 0.6322, 0.3473, 0.7158], ["O", 0.7418, 0.8093, 0.8985], ["O", 0.3789, 0.3756, 0.9852], ["O", 0.9805, 0.3449, 0.7973], ["Hf", 0.5484, 0.7822, 0.8929], ["O", 0.3528, 0.8604, 0.5829], ["Ti", 0.1081, 0.1322, 0.5209], ["O", 0.3667, 0.3662, 0.4536], ["Hf", 0.7693, 0.9149, 0.6207], ["Ti", 0.4715, 0.6097, 0.7075], ["Ti", 0.6131, 0.9043, 0.7849], ["O", 0.51, 0.4997, 0.496], ["Ti", 0.8805, 0.3477, 0.524], ["O", 0.0278, 0.3143, 0.8745], ["O", 0.9445, 0.8456, 0.8541], ["O", 0.6208, 0.1216, 0.4575], ["O", 0.2728, 0.3788, 0.6411], ["O", 0.0928, 0.6162, 0.6254], ["O", 0.8639, 0.0571, 0.6063], ["O", 0.6432, 0.0291, 0.8162], ["O", 0.3533, 0.9716, 0.681], ["O", 0.9592, 0.4673, 0.492], ["O", 0.4384, 0.5687, 0.8074], ["O", 0.2034, 0.7458, 0.7967], ["Hf", 0.6233, 0.5669, 0.7985], ["O", 0.8338, 0.0935, 0.8719], ["O", 0.4999, 0.9615, 0.7428], ["O", 0.8738, 0.877, 0.4541], ["O", 0.7953, 0.3578, 0.5765], ["O", 0.398, 0.6772, 0.6594], ["O", 0.6635, 0.89, 0.568], ["O", 0.7559, 0.4551, 0.9528], ["O", 0.8458, 0.7952, 0.671], ["O", 0.987, 0.2344, 0.5423], ["O", 0.1418, 0.1088, 0.6596], ["O", 0.516, 0.7254, 0.5283], ["Ti", 0.3242, 0.8883, 0.7341], ["O", 0.909, 0.5558, 0.8813], ["Hf", 0.8246, 0.7381, 0.7403], ["O", 0.3999, 0.737, 0.7466], ["Ti", 0.1191, 0.6779, 0.7435], ["O", 0.5251, 0.9606, 0.901], ["O", 0.1135, 0.5229, 0.7818], ["O", 0.0089, 0.3351, 0.6295], ["O", 0.5233, 0.1805, 0.9663], ["O", 0.0542, 0.0824, 0.8287], ["Ti", 0.399, 0.8446, 0.5251], ["Hf", 0.2011, 0.6821, 0.9104], ["Hf", 0.8787, 0.9512, 0.9063], ["O", 0.1552, 0.5579, 0.8691], ["O", 0.0556, 0.744, 0.9478], ["O", 0.2401, 0.2183, 0.7462], ["O", 0.6256, 0.3846, 0.7835], ["O", 0.1213, 0.6233, 0.4602], ["O", 0.7805, 0.2785, 0.4855], ["O", 0.8455, 0.7518, 0.5869], ["Hf", 0.6806, 0.4584, 0.6186], ["O", 0.9832, 0.787, 0.7695], ["O", 0.155, 0.8541, 0.6268], ["Ti", 0.9336, 0.1975, 0.838], ["O", 0.0405, 0.0227, 0.919], ["Ti", 0.3665, 0.7117, 0.8166], ["Ti", 0.8255, 0.081, 0.739], ["Ti", 0.5917, 0.0983, 0.9216], ["O", 0.8196, 0.1707, 0.7896], ["O", 0.2428, 0.3429, 0.8155], ["O", 0.2038, 0.5597, 0.7079]]}, "definitions": "The barrier for holes is the channel's valence edge less the insulator's, and that for electrons is the insulator's conduction edge less the channel's. By our own rule, the glass's valence edge passes over one filled level for every 20 anions, which in oxides usually puts it 0.2 to 0.7 eV under the highest, and with nitrogen can put it further. Its conduction edge passes over up to as many empty levels that are spread over fewer than ten atoms.", "notes_on_the_results": {"why_null": "Most of this design's stacks have no gap, so charge can cross their interfaces and pin the line-up. The mean barriers are left null, as are those of each stack with no gap."}, "run_times": ["r²SCAN and HSE06 on the channel's crystal in our DFT code (8 atoms): 26 s on 16 vCPUs (Intel Xeon).", "melt, quench and vibrations of the glass with PET-MAD, 6 runs (102 atoms): 2,140 to 2,190 s each on 4 vCPUs (AMD EPYC).", "r²SCAN relaxation of the glass in our DFT code, 6 runs (102 atoms): 198 to 529 s each on 16 vCPUs (AMD EPYC, Intel Xeon).", "levels of the glass in our DFT code, once with HSE06 and twice with dielectric-dependent PBE0, 6 runs (102 atoms): 435 to 1,007 s each on 16 vCPUs (AMD EPYC, Intel Xeon).", "melt and quench of the insulator on the channel with PET-MAD, 10 runs (218 atoms): 1,124 to 1,608 s each on 16 vCPUs (AMD EPYC).", "r²SCAN relaxation of the stack in our DFT code, 10 runs (218 atoms): 143 to 452 s each on 16 vCPUs (AMD EPYC)."]}